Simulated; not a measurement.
{"film": "amorphous Hf₂Si₂O₅N₂", "gas": "HF", "bond": "Hf–O", "reaction": "Hf–O + HF → Hf–F + H–O", "method": "Plane-wave PAW DFT in VASP 6.6.1, at Γ, in fixed periodic cells with one molecule and no spin. The learned potential PET-MAD, with D3(BJ), proposed paths from each bond's roomiest sides, chose the bonds that DFT repeats, and chose the optimiser's steps. r²SCAN+rVV10 converged every minimum and saddle on its own forces at 400 eV, and relaxed down both sides of each saddle. Vibrations, and the energies that an outcome or a doubt quotes, are also at those settings. The other energies are single points at those structures, at 600 eV and with harder PAW datasets for most non-metals, in r²SCAN+rVV10, r²SCAN, rev-vdW-DF2 and PBE0-D3(BJ), of which the last three may prefer other structures. The top and the products were also tried as a triplet and with opposed spins, in r²SCAN+rVV10.", "cells": "The film is modelled by 6 periodic cells, with no surface, which were chosen from 12 for a low energy, a wide gap and few dangling bonds. First the learned potential PET-MAD-S 1.6 quenched them from the melt at a median of about 70 K/ps, with springs to keep hot anions from pairing. r²SCAN, in an earlier build of our DFT code, then aged each by keeping whichever of over 100 local disturbances lowered it, and r²SCAN+rVV10 relaxed it to zero stress. This record uses 3 of them, with their atoms relaxed again in VASP.", "atoms_in_a_cell": {"Hf": 20, "N": 20, "O": 50, "Si": 20}, "check_against_measurements": "These reactions missed our check against the literature, which is thin, and covers only H₂O and H₂ at Si–O, Ge–O, Si–Si and Si–N. With zero-point energies, r²SCAN+rVV10's lowest energies of reaction were 0.5 to 1.6 eV under four measured enthalpies, in silica, a sodium silicate and amorphous silicon, with one sign right. That mean error of 1.1 eV, or 530% of their size, misses both our first mark of 35% and the looser 0.3 eV that replaced it. Looking afterwards, we found each measured value between our lowest and typical ones, so these quickly made cells' most strained bonds are probably weaker than those that such measurements see. Only two of three measured orders were right, as H₂ came out harder to free from silicon than from its nitride. Two barriers met their mark of 25% on average, which says little: H₂'s release from silicon was 36% too high, and SiO₂'s typical barrier for H₂O matched a value that a model only extrapolates from the growth of cracks.", "known_errors": "In 14 such reactions of small molecules, all four functionals put the top too low against CCSD(T), by 0.16 to 0.23 eV on average (12 to 18%). So their agreement doesn't bound the error, and a rate may be 10³ to 10⁴ times too high at 25 °C, though tunnelling would raise the true one. Their energies of reaction were 0.03 to 0.05 eV off (4 to 8%). At 26 bonds in films, none of them a sulphide or selenide, our second DFT code agreed in r²SCAN+rVV10 to about 0.01 eV (1 to 2%). So did a 2×2×2 mesh, but for In₂O₃ and silicon's Si–Si, where it was 0.05 to 0.08 eV higher (3 to 13%). The search can miss the molecule's lowest pose near a bond, which leaves a barrier too low. The rest is by the learned potential. In a cell twice as wide, tops moved by 0.05 eV on average (3%) and products by 0.08 eV (13%), mostly down. The choice of random bonds leaves a typical value unsure by about 0.2 eV (11% of a top, and 27% of an energy of reaction), and a lowest value depends on these cells' few most strained bonds. The search is less sure in a film with a metal. In three of six such cases, twice the effort found a top or products 0.3 to 0.4 eV lower (about half the lowest values' mean size). It moved medians by up to 0.4 eV (45% of their mean size) for H₂O, and by up to 1.9 eV (160%) for HBr in Al₂O₃, so a large molecule's typical values in a dense film mean little.", "definitions": "The molecule H–Y splits across one of the film's bonds M–X, to give M–Y and X–H. Here M is Hf, X is O, and Y is the molecule's F. At a metal, Y usually ends among several cations, of which M is only one and needn't be the nearest, so a film's different bonds can give much the same products. Energies over the free gas include the strain of making room in a cell of fixed volume, which a surface would spare, and which can outweigh the bonds' own energies in a dense film or for a large molecule. The molecule reacts alone, inside the film. A second molecule, a surface, a charge or a radical can lower the barrier greatly. Other reactions, as where H goes to an atom that isn't bonded to M, weren't searched, and may be easier or end lower. These products too may lie lower once they have moved further apart. The top is the path's highest saddle, and the barrier counts from the lowest minimum found before it, which is usually the intact molecule near the bond or bound to M. Its way through the film to that minimum isn't included, and may be the slower step. The potential also proposed other forms of the molecule and of the products near the path's two ends, and the ways between those and the path weren't followed. The energy of reaction is that of the products' lowest form found. Where the film relaxed lower once the gas was taken away, energies count from that. Rates are for one bond, by harmonic transition-state theory, with no tunnelling or back reaction. Only the molecule, M, X and X's own H vibrate, none more softly than 60 cm⁻¹. A prefactor goes with the barrier as given, and so holds the zero-point term. The rate at 1 bar is the rate once there times the chance that a molecule is there, in equilibrium with an ideal gas, and free energies have each gas at 1 bar. The film needn't last at these temperatures.", "search": "The cells have 244 such bonds. The potential searched 24 at random, and 24 more whose tops or products were their cell's lowest in a quicker look at the rest. At the random ones it found the molecule splitting at another bond first at 13, the molecule falling apart once it was put there at 5, products that didn't last at 3, no path at 2 and a saddle at 1. Those counts aren't DFT's.", "summary_eV": {"the lowest top over the free gas": {"r²SCAN+rVV10": -0.79, "r²SCAN": -0.6, "rev-vdW-DF2": -0.64, "PBE0-D3(BJ)": -0.63, "note": "Of the 5 bonds studied, the molecule falls apart from a start with the bond already open at 1, splits at another bond first at 1 and falls apart with no barrier once it's put there at 1. The lowest start from which it falls apart lies about 0.8 eV under the free gas, in r²SCAN+rVV10. By the potential, the molecule splits at another bond first at 13 of 24 random bonds, so it may have easier ways to react. M and X stay bonded."}, "the barrier at the bond with the lowest top": {"r²SCAN+rVV10": 0.1, "r²SCAN": 0.11, "rev-vdW-DF2": 0.15, "PBE0-D3(BJ)": 0.12, "note": "Of the 5 bonds studied, the molecule falls apart from a start with the bond already open at 1, splits at another bond first at 1 and falls apart with no barrier once it's put there at 1. By the potential, the molecule splits at another bond first at 13 of 24 random bonds, so it may have easier ways to react. M and X stay bonded."}, "the lowest energy of reaction": {"r²SCAN+rVV10": -2.71, "r²SCAN": -2.48, "rev-vdW-DF2": -2.45, "PBE0-D3(BJ)": -2.46, "note": "M and X stay bonded."}, "a typical top over the free gas": {"note": "Of the 2 typical bonds studied, the molecule falls apart from a start with the bond already open at 1."}, "a typical barrier": {"note": "None is given at a metal, where it would mostly measure dragging a bound molecule from another cation to a crowded bond."}, "a typical energy of reaction": {"r²SCAN": 0.0, "rev-vdW-DF2": 0.06, "PBE0-D3(BJ)": -0.02, "note": "It's over 2 bonds. The potential found a path of this reaction's own at only 6 of 24 random bonds. M and X stay bonded at 1 of them."}}, "methods_agree_on": {"the sign of the lowest energy of reaction": true, "the sign of a typical energy of reaction": false, "the order of the bonds' tops": true, "the order of their energies of reaction": true}, "bonds": [{"cell": 2, "atoms_M_and_X": [1, 86], "chosen_for": "a low top", "outcome": "The path has one saddle. With the rest of the film held, the reacting atoms have no unstable vibration at the top, so their softest stands in for it, and any rate is rougher. M and X stay bonded in the products.", "over_the_free_gas_and_the_bare_film_eV": {"before the top": {"r²SCAN+rVV10": -0.89, "r²SCAN": -0.71, "rev-vdW-DF2": -0.79, "PBE0-D3(BJ)": -0.75}, "top": {"r²SCAN+rVV10": -0.79, "r²SCAN": -0.6, "rev-vdW-DF2": -0.64, "PBE0-D3(BJ)": -0.63}, "products": {"r²SCAN+rVV10": -1.12, "r²SCAN": -0.93, "rev-vdW-DF2": -0.97, "PBE0-D3(BJ)": -0.92}}, "barrier_eV": {"r²SCAN+rVV10": 0.1, "r²SCAN": 0.11, "rev-vdW-DF2": 0.15, "PBE0-D3(BJ)": 0.12}, "r²SCAN+rVV10": {"zero-point_energies_to_add_eV": {"before the top": 0.06, "top": 0.04, "products": 0.1}, "bare_film": {"M's_neighbours_Å": "N 1.98, O 2.01, O 2.04, N 2.08, O 2.13", "X's_neighbours_Å": "Hf 2.04, Hf 2.06, Hf 2.10", "angles_at_X_from_M_degrees": [100, 143], "distances_Å": {"M–X": 2.04}, "Bader_charges": {"M": 2.5, "X": -1.29}, "gap_at_Γ_eV": {"r²SCAN+rVV10": 3.14, "PBE0-D3(BJ)": 4.85}}, "before the top": {"distances_Å": {"M–X": 2.03, "M–Y": 2.54, "Y–H": 0.96, "X–H": 2.98}, "Bader_charges": {"M": 2.56, "X": -1.28, "Y": -0.82, "H": 0.78}, "Y's_neighbours_Å": "H 0.96, Hf 2.54", "gap_at_Γ_eV": {"r²SCAN+rVV10": 3.12, "PBE0-D3(BJ)": 4.83}}, "top": {"distances_Å": {"M–X": 2.11, "M–Y": 2.37, "Y–H": 0.99, "X–H": 1.63}, "Bader_charges": {"M": 2.55, "X": -1.32, "Y": -0.78, "H": 0.74}, "gap_at_Γ_eV": {"r²SCAN+rVV10": 3.11, "PBE0-D3(BJ)": 4.82}}, "products": {"distances_Å": {"M–X": 2.25, "M–Y": 1.99, "Y–H": 2.01, "X–H": 0.98}, "Bader_charges": {"M": 2.61, "X": -1.34, "Y": -0.75, "H": 0.67}, "Y's_neighbours_Å": "Hf 1.99", "gap_at_Γ_eV": {"r²SCAN+rVV10": 3.05, "PBE0-D3(BJ)": 4.74}}, "atoms_about_M_at_the_top_Å": "Hf(M) 0.00 0.00 0.00; O -1.34 -1.03 1.06; N -0.73 1.76 0.64; N -0.53 -0.06 -2.01; O(X) 2.03 0.55 -0.10; O 0.80 -0.19 1.99; F(Y) 1.46 -1.80 -0.48; H(H) 2.10 -1.05 -0.42; Hf 2.29 1.17 1.91; O 1.49 2.50 -2.21; O 3.15 0.12 -2.39; Hf 3.37 1.67 -1.24; O 2.88 2.75 0.64; N 3.93 -0.09 2.04; O 4.00 -2.42 -2.06", "rates": {"25 °C": {"log10_prefactor_per_s": 12.6, "log10_rate_once_there_per_s": 10.8, "log10_rate_at_1_bar_per_s": 10.8, "its_range_over_the_methods": [10.0, 10.8], "free_energy_of_reaction_eV": -0.64}, "400 °C": {"log10_prefactor_per_s": 12.4, "log10_rate_once_there_per_s": 11.6, "log10_rate_at_1_bar_per_s": 11.1, "its_range_over_the_methods": [9.9, 11.1], "free_energy_of_reaction_eV": -0.11}, "900 °C": {"log10_prefactor_per_s": 12.3, "log10_rate_once_there_per_s": 11.9, "log10_rate_at_1_bar_per_s": 9.0, "its_range_over_the_methods": [8.2, 9.0], "free_energy_of_reaction_eV": 0.55}}}}, {"cell": 2, "atoms_M_and_X": [2, 58], "chosen_for": "being typical", "no_result": "r²SCAN+rVV10 gave no result here. The molecule split at another bond first."}, {"cell": 2, "atoms_M_and_X": [4, 51], "chosen_for": "being typical", "outcome": "With the bond already open, the molecule falls apart. It was let go from a structure that the potential had relaxed with the molecule held together, which is no minimum, and which r²SCAN+rVV10 at 400 eV puts about 1.9 eV over the free gas. The products' lowest form is 0.50 eV under the path's own end.", "over_the_free_gas_and_the_bare_film_eV": {"products": {"r²SCAN+rVV10": -0.03, "r²SCAN": 0.15, "rev-vdW-DF2": 0.29, "PBE0-D3(BJ)": 0.09}}, "r²SCAN+rVV10": {"zero-point_energies_to_add_eV": {"products": 0.1}, "bare_film": {"M's_neighbours_Å": "O 1.98, N 2.01, N 2.10, O 2.23, O 2.24", "X's_neighbours_Å": "Si 1.69, Hf 2.21, Hf 2.23", "angles_at_X_from_M_degrees": [117, 129], "distances_Å": {"M–X": 2.23}, "Bader_charges": {"M": 2.42, "X": -1.52}, "gap_at_Γ_eV": {"r²SCAN+rVV10": 3.14, "PBE0-D3(BJ)": 4.85}}, "products": {"distances_Å": {"M–X": 3.35, "M–Y": 2.03, "Y–H": 3.27, "X–H": 1.04}, "Bader_charges": {"M": 2.43, "X": -1.48, "Y": -0.79, "H": 0.65}, "Y's_neighbours_Å": "Hf 2.03, Hf 2.40, Hf 2.56", "other_bonds_changed": {"made": {"Hf–F(Y)": 2}, "parted": {"Hf–O": 1}}, "gap_at_Γ_eV": {"r²SCAN+rVV10": 3.12, "PBE0-D3(BJ)": 4.85}}, "atoms_about_M_in_the_products_Å": "Hf(M) 0.00 0.00 0.00; O -0.97 1.17 -1.22; N -1.18 -1.50 -0.54; F(Y) 1.53 -0.87 -1.01; N -1.04 1.08 1.45; O 1.81 0.27 1.32; N 1.99 2.41 -0.32; Hf 0.31 -2.89 -1.43; O(X) 1.91 0.82 -2.63; N 1.70 -3.12 0.33; Hf 2.85 -1.55 1.54; O 0.26 -1.62 -3.20; Hf -0.76 1.64 -3.37; Si 2.85 1.91 -1.73; H(H) 1.65 1.15 -3.58; O -0.01 3.26 -2.75; Hf 2.38 -1.22 -3.40; N 2.33 -2.92 -2.22; N 4.05 -1.91 -0.04; Si 3.11 -3.15 -0.75; O 4.22 1.21 -1.14; O 0.72 1.04 -4.72; O 4.23 -0.60 -2.97; O 3.17 2.95 -2.88; Si 0.74 -0.14 -5.87; N 2.21 -0.94 -5.53", "rates": {"25 °C": {"free_energy_of_reaction_eV": 0.5}, "400 °C": {"free_energy_of_reaction_eV": 1.11}, "900 °C": {"free_energy_of_reaction_eV": 1.9}}}}, {"cell": 2, "atoms_M_and_X": [5, 57], "chosen_for": "low products", "outcome": "By the potential, the molecule splits at another bond first, so only these products are given, as DFT relaxed them from the potential's. M and X stay bonded in the products.", "over_the_free_gas_and_the_bare_film_eV": {"products": {"r²SCAN+rVV10": -2.71, "r²SCAN": -2.48, "rev-vdW-DF2": -2.45, "PBE0-D3(BJ)": -2.46}}, "r²SCAN+rVV10": {"zero-point_energies_to_add_eV": {"products": 0.09}, "bare_film": {"M's_neighbours_Å": "O 1.96, O 2.02, O 2.07, O 2.21, O 2.24, O 2.24", "X's_neighbours_Å": "Hf 1.89, Hf 1.96", "angles_at_X_from_M_degrees": [147], "distances_Å": {"M–X": 1.96}, "Bader_charges": {"M": 2.64, "X": -1.21}, "gap_at_Γ_eV": {"r²SCAN+rVV10": 3.14, "PBE0-D3(BJ)": 4.85}}, "products": {"distances_Å": {"M–X": 2.29, "M–Y": 2.14, "Y–H": 3.86, "X–H": 1.01}, "Bader_charges": {"M": 2.72, "X": -1.32, "Y": -0.77, "H": 0.65}, "Y's_neighbours_Å": "Hf 2.14, Hf 2.15", "other_bonds_changed": {"made": {"Hf(M)–O": 1, "Hf–O": 1, "Hf–F(Y)": 1}, "parted": {"Hf(M)–O": 1, "Hf–O": 1}}, "gap_at_Γ_eV": {"r²SCAN+rVV10": 3.28, "PBE0-D3(BJ)": 4.99}}, "atoms_about_M_in_the_products_Å": "Hf(M) 0.00 0.00 0.00; O -1.55 1.31 -0.14; O 0.47 1.47 1.39; O 1.41 1.16 -1.03; F(Y) -1.52 -1.35 0.67; O 0.63 -1.14 1.81; O(X) 1.04 -1.90 -0.76; O -0.26 -0.33 -2.40; H(H) 1.80 -1.51 -1.30; O 3.06 -0.18 0.42; Hf -0.68 -2.68 2.14; Hf 1.46 0.65 -3.20; O 2.84 -0.72 -2.26; O -1.63 -3.48 -0.88; Hf 0.40 -3.73 -1.39; O 0.16 -4.08 0.73; O -0.21 -3.24 -3.13; N -2.39 -3.92 1.87; O 4.02 -3.08 -0.95", "rates": {"25 °C": {"free_energy_of_reaction_eV": -2.2}, "400 °C": {"free_energy_of_reaction_eV": -1.61}, "900 °C": {"free_energy_of_reaction_eV": -0.85}}}}, {"cell": 2, "atoms_M_and_X": [5, 74], "chosen_for": "a low top", "outcome": "Once put beside the bond, the molecule falls apart with no barrier. It was let go from a structure that the potential had relaxed with the molecule held together, which is no minimum, and which r²SCAN+rVV10 at 400 eV puts about 0.8 eV under the free gas. M and X stay bonded in the products.", "over_the_free_gas_and_the_bare_film_eV": {"products": {"r²SCAN+rVV10": -2.16, "r²SCAN": -1.97, "rev-vdW-DF2": -1.79, "PBE0-D3(BJ)": -2.03}}, "r²SCAN+rVV10": {"zero-point_energies_to_add_eV": {"products": 0.1}, "bare_film": {"M's_neighbours_Å": "O 1.96, O 2.02, O 2.07, O 2.21, O 2.24, O 2.24", "X's_neighbours_Å": "Hf 1.93, Hf 2.02", "angles_at_X_from_M_degrees": [104], "distances_Å": {"M–X": 2.02}, "Bader_charges": {"M": 2.64, "X": -1.22}, "gap_at_Γ_eV": {"r²SCAN+rVV10": 3.14, "PBE0-D3(BJ)": 4.85}}, "products": {"distances_Å": {"M–X": 2.36, "M–Y": 2.42, "Y–H": 2.07, "X–H": 0.98}, "Bader_charges": {"M": 2.68, "X": -1.32, "Y": -0.76, "H": 0.66}, "Y's_neighbours_Å": "Hf 1.98, Hf 2.42", "other_bonds_changed": {"made": {"Hf(M)–O": 1, "Hf–F(Y)": 1, "Hf–O": 2}, "parted": {"Hf(M)–O": 1, "Hf–O": 2}}, "gap_at_Γ_eV": {"r²SCAN+rVV10": 3.32, "PBE0-D3(BJ)": 5.01}}, "atoms_about_M_in_the_products_Å": "Hf(M) 0.00 0.00 0.00; O -1.08 -1.30 0.96; O -1.50 1.42 0.08; O 0.51 1.34 1.53; O 1.53 1.17 -0.95; O -0.17 -0.38 -2.24; O(X) 2.14 -0.60 0.80; F(Y) 0.95 -2.12 -0.69; H(H) 2.53 -0.95 -0.03; O 0.73 -1.79 3.07; O 3.10 -0.62 -1.98; Hf 2.50 -1.21 2.67; O -1.62 -3.64 -0.65; Hf 0.38 -3.94 -1.21; O 0.21 -4.19 0.93; O -0.20 -3.34 -2.92; Hf 4.32 0.98 -1.42; N 3.29 -3.06 2.07; O 4.07 -3.06 -0.66", "rates": {"25 °C": {"free_energy_of_reaction_eV": -1.65}, "400 °C": {"free_energy_of_reaction_eV": -1.09}, "900 °C": {"free_energy_of_reaction_eV": -0.37}}}, "doubts": ["Some of these results are doubtful; see the notes after them."], "notes_on_the_results": {"doubts": ["With the gas taken from the path's start, the film relaxes to a form 0.59 eV over its first, so energies over the bare film may be too high by as much."]}}, {"cell": 3, "atoms_M_and_X": [17, 47], "chosen_for": "being typical", "outcome": "The path has one saddle. The barrier counts from another minimum of the molecule's, which lies 0.18 eV under the path's start. M and X stay bonded in the products.", "over_the_free_gas_and_the_bare_film_eV": {"before the top": {"r²SCAN+rVV10": -0.62, "r²SCAN": -0.43, "rev-vdW-DF2": -0.5, "PBE0-D3(BJ)": -0.48}, "top": {"r²SCAN+rVV10": 0.32, "r²SCAN": 0.5, "rev-vdW-DF2": 0.55, "PBE0-D3(BJ)": 0.47}, "products": {"r²SCAN+rVV10": -0.35, "r²SCAN": -0.15, "rev-vdW-DF2": -0.16, "PBE0-D3(BJ)": -0.12}}, "barrier_eV": {"r²SCAN+rVV10": 0.94, "r²SCAN": 0.93, "rev-vdW-DF2": 1.05, "PBE0-D3(BJ)": 0.95}, "r²SCAN+rVV10": {"zero-point_energies_to_add_eV": {"before the top": 0.07, "top": 0.08, "products": 0.1}, "top's_imaginary_wavenumber_with_the_rest_of_the_film_held_per_cm": 221, "bare_film": {"M's_neighbours_Å": "O 1.89, O 2.02, O 2.11, N 2.12, N 2.17", "X's_neighbours_Å": "Si 1.60, Hf 1.89", "angles_at_X_from_M_degrees": [157], "distances_Å": {"M–X": 1.89}, "Bader_charges": {"M": 2.54, "X": -1.45}, "gap_at_Γ_eV": {"r²SCAN+rVV10": 3.23, "PBE0-D3(BJ)": 4.96}}, "before the top": {"distances_Å": {"M–X": 1.89, "M–Y": 4.19, "Y–H": 1.0, "X–H": 3.54}, "Bader_charges": {"M": 2.54, "X": -1.44, "Y": -0.82, "H": 0.75}, "Y's_neighbours_Å": "H 1.00", "gap_at_Γ_eV": {"r²SCAN+rVV10": 3.25, "PBE0-D3(BJ)": 4.98}}, "top": {"distances_Å": {"M–X": 2.08, "M–Y": 2.1, "Y–H": 1.56, "X–H": 1.02}, "Bader_charges": {"M": 2.58, "X": -1.44, "Y": -0.76, "H": 0.68}, "gap_at_Γ_eV": {"r²SCAN+rVV10": 3.29, "PBE0-D3(BJ)": 5.02}}, "products": {"distances_Å": {"M–X": 2.08, "M–Y": 1.97, "Y–H": 3.36, "X–H": 0.99}, "Bader_charges": {"M": 2.57, "X": -1.44, "Y": -0.75, "H": 0.68}, "Y's_neighbours_Å": "Hf 1.97", "gap_at_Γ_eV": {"r²SCAN+rVV10": 3.25, "PBE0-D3(BJ)": 4.97}}, "atoms_about_M_at_the_top_Å": "Hf(M) 0.00 0.00 0.00; O -0.95 0.22 1.75; O(X) -0.20 -2.04 -0.34; N 1.51 1.34 0.56; F(Y) 1.23 -1.17 1.24; O -2.07 0.40 -0.59; N 0.13 1.03 -1.96; H(H) 0.18 -2.14 0.60; Si -1.34 1.75 1.83; O -1.13 2.62 0.45; Si 2.50 1.21 1.95; Si 0.60 -3.28 -1.11; O -2.15 -2.17 -2.27; O 1.72 0.84 3.40; O 2.18 -3.21 -0.72; O 3.68 0.01 1.92; N 0.28 -3.36 -2.73; O -0.01 -4.46 -0.24", "rates": {"25 °C": {"log10_prefactor_per_s": 12.2, "log10_rate_once_there_per_s": -3.8, "log10_rate_at_1_bar_per_s": -3.8, "its_range_over_the_methods": [-5.7, -3.8], "free_energy_of_reaction_eV": 0.15}, "400 °C": {"log10_prefactor_per_s": 12.4, "log10_rate_once_there_per_s": 5.3, "log10_rate_at_1_bar_per_s": 2.3, "its_range_over_the_methods": [0.6, 2.3], "free_energy_of_reaction_eV": 0.71}, "900 °C": {"log10_prefactor_per_s": 12.4, "log10_rate_once_there_per_s": 8.4, "log10_rate_at_1_bar_per_s": 3.6, "its_range_over_the_methods": [2.6, 3.6], "free_energy_of_reaction_eV": 1.42}}}}], "run_times": ["r²SCAN+rVV10 relaxation of the film alone, in VASP, 3 runs (110 atoms): 228 to 423 s each on 16 vCPUs (AMD EPYC, Intel Xeon).", "a search for the reaction's paths with the learned potential PET-MAD and D3(BJ), 3 runs (112 atoms): 6,629 to 6,884 s each on 8 vCPUs (AMD EPYC).", "r²SCAN+rVV10 search for the saddle and its two sides, in VASP, with the learned potential PET-MAD choosing the steps, 4 runs (112 atoms): 504 to 13,330 s each on 16 vCPUs (AMD EPYC, Intel Xeon).", "r²SCAN+rVV10 relaxation of the products, in VASP, with the learned potential PET-MAD choosing the steps, 6 runs (112 atoms): 243 to 601 s each on 16 vCPUs (AMD EPYC, Intel Xeon).", "single points in r²SCAN+rVV10, then rev-vdW-DF2, then r²SCAN, then PBE0-D3(BJ), in VASP, 12 runs (2 to 112 atoms): 238 to 3,363 s each on 16 vCPUs (AMD EPYC, Intel Xeon).", "r²SCAN+rVV10 vibrations of the reacting atoms, by finite differences, in VASP, 14 runs (110 to 112 atoms): 667 to 1,885 s each on 16 vCPUs (AMD EPYC, Intel Xeon).", "r²SCAN+rVV10 single points with no spin, opposed spins and as a triplet, in VASP, 7 runs (112 atoms): 1,013 to 1,805 s each on 16 vCPUs (AMD EPYC, Intel Xeon).", "r²SCAN+rVV10 relaxation of the film once the gas is taken out, in VASP, with the learned potential PET-MAD choosing the steps, 5 runs (110 atoms): 299 to 589 s each on 16 vCPUs (AMD EPYC, Intel Xeon).", "r²SCAN+rVV10 relaxation and vibrations of the free gas, in VASP (2 atoms): 341 s on 16 vCPUs (Intel Xeon)."]}